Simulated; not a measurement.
{"formula": "Zr2RhZn", "space_group": "P4/mmm", "property": "Bader charges", "method": {"name": "r²SCAN, with Bader's analysis of the density", "program": "our DFT code", "known_error": "In our tests on over 100 crystals, our DFT code's and VASP's mean charges of an element differed by 0.01 e in the median, and by about 0.3 e at most, in perchlorates, where our DFT code's match a calculation with all the electrons."}, "notes": ["A Bader charge is not an oxidation state: in a salt it's usually smaller, and in an alloy it also counts how the atoms share the space.", "Our own script averages the atoms' charges, and gives any maximum of the density on a bond between two like atoms of a non-metal or metalloid to those atoms.", "Electrons between the atoms, as in an electride, count as an atom's unless the density has a maximum there."], "values": {"mean_charges_e": {"Zr": 1.38, "Rh": -1.7, "Zn": -1.05}, "mean_basin_volumes_Å3": {"Zr": 15.0, "Rh": 22.7, "Zn": 19.4}}, "structure": {"cell": {"a": 3.345, "c": 6.436}, "sites": [["Zr", "2g", 0, 0, 0.245], ["Rh", "1c", 0.5, 0.5, 0], ["Zn", "1d", 0.5, 0.5, 0.5]], "relaxed_in": "r²SCAN", "starting_structure": "a calculated one from the Alexandria database"}, "ground_state": {"method": "r²SCAN", "program": "our DFT code", "energy_above_hull_meV_per_atom": 49, "magnetic_order": "none"}, "run_times": {"this_property": ["Our DFT code, r²SCAN single point with Bader charges (4 atoms, 2,744 k-points): 18 s on 4 vCPUs (AMD EPYC)."]}}